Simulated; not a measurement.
{"title": "Dissociative adsorption, on bare Al(111): MoF₆ dissociates at its bond to F", "sort": "dissociative adsorption", "process": "Steps of this sort occur in chemical vapour and atomic layer deposition. These molecules and this surface are one of many combinations that were calculated for comparison, and need not be a working process.", "equation": "MoF₆ → MoF₅* + F*", "notation": "A star marks what is bound to the surface.", "surface": "bare Al(111)", "molecules": ["MoF₆, molybdenum hexafluoride"], "series": [{"series": "on several surfaces: MoF₆ dissociates at its bond to F", "what_changes": "the surface", "here": "bare Al(111)"}, {"series": "on bare Al(111): MF₆ dissociates at its bond to F", "what_changes": "the central atom M", "here": "Mo"}, {"series": "on bare Al(111): MoL₆ dissociates at its bond to L", "what_changes": "the ligand L", "here": "F"}], "method": {"slab": "The slab was cut from the bulk crystal, with 4 atomic layers. The lowest 2 are held at the bulk's places. The cell has r²SCAN+rVV10's own lattice constants. For this record DFT relaxed all but the 32 held atoms of the slab's 64 (Al₆₄), in a periodic cell of 11.28 by 11.28 Å at 120° (1.10 nm²) that is 25 Å high.", "dft": "Plane-wave PAW DFT in our DFT code, with a cutoff of 570 eV (around which the plane waves fade out), a 3×3 mesh of k-points centred on Γ, Gaussian smearing of 0.2 eV and a dipole correction. Each gas is one molecule in a box, at the same cutoff. Structures were converged on r²SCAN+rVV10's own forces, to 0.03 eV/Å unless a doubt says otherwise, by our optimiser, in which a learned potential only chooses the next point. Each energy is then a single point with a search for lower electronic states, magnetic ones included. The values in rev-vdW-DF2 and RPBE are such single points on r²SCAN+rVV10's structures, and not those methods' own minima or saddles. RPBE has no dispersion term, so can put a state that dispersion binds, as it does a large adsorbed molecule, far too high.", "search": "Paths were searched with the potential PET-MAD (PET-MAD-S 1.6, learned from r²SCAN without spin), with D3(BJ) added. From 6 choices of reacting atoms it relaxed 224 poses with the bonds half made, tried to climb from 34 of them to saddles, and drove the bonds from 20 other starts, and found 30 paths, repeats included. The choices were of these sorts: over one Al atom; with the molecule's Mo brought to an Al atom bonded to nine Al, and its F to an Al atom bonded to nine Al; with only the ligand brought to an Al atom bonded to nine Al. A second learned potential made 183 further searches for saddles and relaxed 200 poses of the adsorbed gas. The path that is given began as the second potential's proposal. 7 of the lowest paths were then tried in DFT. The record gives one that runs downhill from the gas if there is one, and otherwise the lowest, preferring those without side reactions. Each saddle has a negative curvature in DFT, and was followed down on both sides. A lower path, or another reaction altogether, may exist. Any barrier between the gas and the path's start wasn't searched for in DFT.", "zero_point_terms": "They are harmonic, from the vibrations of 8 atoms at and around the reacting bonds, with all the others held. Each is for r²SCAN+rVV10's own states, and needn't suit a method whose value is between others.", "warnings": "The optimiser's points go through the program's interface for dynamics, which can warn of a trajectory's energy whenever the search jumps to an unrelated structure. A real change of electronic state at a given structure shows against its single point, and is then listed as a doubt."}, "known_errors": ["This sort of step missed our check against measurements. Against 10 barriers from the gas to the dissociation of H₂, CH₄ and NH₃ on elemental metals, derived from experiments, r²SCAN+rVV10 was off by 0.34 eV on average (55% of their mean size), and too low in 9. Of 24 differences over 0.3 eV between those cases, r²SCAN+rVV10 had the right sign in 24, and was off by 0.26 eV (35%) on average. Most of the references are for a rigid face, where ours relaxes. That of H₂ on Ru is on the way in from the gas, where ours is a later saddle. No precursor was checked.", "In 97 random steps of this kind, searched with one potential, a second search with twice the tries found a path more than 0.1 eV lower, or one with no barrier, in 16, where barriers averaged 0.9 eV. Three slower ones hadn't ended, and neither search can find a mechanism that wasn't among its routes.", "On our structures, mostly of non-metals, VASP's single points repeated 133 of r²SCAN+rVV10's barriers to 0.008 eV on average (1% of their mean size), and 159 reaction energies to 0.012 eV (1%). A finer k-mesh moved such values by under 0.01 eV on average (under 1%), and by 0.17 eV at most.", "Energies are electronic ones, extrapolated to no smearing, with no zero-point, thermal or entropy terms and no spin–orbit coupling. They hold for this slab and coverage, and the slab's size wasn't varied for this case."], "doubts": ["Some of these results are doubtful; see the notes after them."], "reacting_bonds": {"site_and_mechanism": "with only the ligand brought to an Al atom bonded to nine Al", "bonds_to_break": ["Mo65–F67"], "pairs_that_the_search_drew_together": ["F67–Al51"]}, "outcome": "One saddle was found on the path.", "values": [{"quantity": "barrier", "definition": "The energy of the saddle less that of the adsorbed complex. The path itself starts 0.16 eV above the latter, and no barrier between those two was calculated.", "eV": {"r²SCAN+rVV10": 0.21, "rev-vdW-DF2": 0.27, "RPBE": 0.38}, "agreement": "The slab's 2 methods with dispersion span 0.06 eV, or 29% of r²SCAN+rVV10's value.", "zero_point_term_to_add_eV": {"r²SCAN+rVV10": -0.03}}, {"quantity": "saddle's energy from the gas", "definition": "The energy of the saddle less that of the reactants apart. It's negative where the saddle lies below the gas's level.", "eV": {"r²SCAN+rVV10": -3.43, "rev-vdW-DF2": -2.69, "RPBE": -1.84}, "agreement": "The slab's 2 methods with dispersion agree on the sign, and span 0.74 eV, or 22% of r²SCAN+rVV10's value. RPBE, without dispersion, has the same sign as r²SCAN+rVV10.", "zero_point_term_to_add_eV": {"r²SCAN+rVV10": -0.05}}, {"quantity": "reverse barrier", "definition": "The energy of the saddle less that of the path's end.", "eV": {"r²SCAN+rVV10": 0.11, "rev-vdW-DF2": 0.05, "RPBE": 0.16}, "agreement": "The slab's 2 methods with dispersion span 0.06 eV, or 55% of r²SCAN+rVV10's value.", "zero_point_term_to_add_eV": {"r²SCAN+rVV10": 0.0}}, {"quantity": "adsorption energy", "definition": "The energy of the adsorbed complex less that of the reactants apart. It's negative where the gas binds, before it reacts. Only places near the reacting sites were searched.", "eV": {"r²SCAN+rVV10": -3.64, "rev-vdW-DF2": -2.96, "RPBE": -2.22}, "agreement": "The slab's 2 methods with dispersion agree on the sign, and span 0.68 eV, or 19% of r²SCAN+rVV10's value. RPBE, without dispersion, has the same sign as r²SCAN+rVV10.", "zero_point_term_to_add_eV": {"r²SCAN+rVV10": -0.03}}, {"quantity": "reaction energy", "definition": "The energy of the path's end less that of the reactants apart. It's negative where the step releases energy. The product is the minimum in which this path ends, and may not be the lowest.", "eV": {"r²SCAN+rVV10": -3.54, "rev-vdW-DF2": -2.74, "RPBE": -2.0}, "agreement": "The slab's 2 methods with dispersion agree on the sign, and span 0.80 eV, or 23% of r²SCAN+rVV10's value. RPBE, without dispersion, has the same sign as r²SCAN+rVV10.", "zero_point_term_to_add_eV": {"r²SCAN+rVV10": -0.05}}, {"quantity": "reaction energy to the lowest product found", "definition": "The same equation's energy, to the lowest product of a separate search over sites and conformers, which a learned potential proposed and DFT relaxed. No path to that product was calculated. This case's series take this value. Its route or site, before it relaxed: with the molecule's Mo brought to an Al atom bonded to nine Al, and its F to an Al atom bonded to nine Al. In it F66 is bonded to Al63 and Al52.", "eV": {"r²SCAN+rVV10": -4.24, "rev-vdW-DF2": -3.65, "RPBE": -2.48}, "agreement": "The slab's 2 methods with dispersion agree on the sign, and span 0.59 eV, or 14% of r²SCAN+rVV10's value. RPBE, without dispersion, has the same sign as r²SCAN+rVV10."}], "rate_constants": {"about": "log₁₀ of rates in s⁻¹ over one saddle at one site, by harmonic transition-state theory. Each takes its method's energies, and r²SCAN+rVV10's quantum vibrations of the atoms that the zero-point terms cover, with those under 50 cm⁻¹ raised to that. The spread is that of the methods with dispersion. It isn't the whole error, since tunnelling, other paths, anharmonic motion and the other atoms' entropy are left out. None is given where a barrier is too low for the theory, or from a molecule that the method binds by under 3kT. They haven't been checked against measurements, and aren't rates of growth or etching.", "tables": [{"of": "From the adsorbed complex over the saddle. The molecule can desorb instead, so this doesn't rank gases by how readily they react.", "rates": [{"celsius": 100, "log10_per_second": {"r²SCAN+rVV10": 10.3, "rev-vdW-DF2": 9.5, "RPBE": 8.0}, "spread_in_decades": 0.8}, {"celsius": 200, "log10_per_second": {"r²SCAN+rVV10": 10.9, "rev-vdW-DF2": 10.2, "RPBE": 9.1}, "spread_in_decades": 0.7}, {"celsius": 300, "log10_per_second": {"r²SCAN+rVV10": 11.2, "rev-vdW-DF2": 10.7, "RPBE": 9.7}, "spread_in_decades": 0.5}, {"celsius": 400, "log10_per_second": {"r²SCAN+rVV10": 11.5, "rev-vdW-DF2": 11.1, "RPBE": 10.2}, "spread_in_decades": 0.4}]}, {"of": "Backwards from the path's end over the saddle.", "rates": [{"celsius": 100, "log10_per_second": {"r²SCAN+rVV10": 10.7, "rev-vdW-DF2": 11.5, "RPBE": 10.0}, "spread_in_decades": 0.8}, {"celsius": 200, "log10_per_second": {"r²SCAN+rVV10": 11.0, "rev-vdW-DF2": 11.6, "RPBE": 10.4}, "spread_in_decades": 0.6}, {"celsius": 300, "log10_per_second": {"r²SCAN+rVV10": 11.2, "rev-vdW-DF2": 11.7, "RPBE": 10.7}, "spread_in_decades": 0.5}, {"celsius": 400, "log10_per_second": {"r²SCAN+rVV10": 11.4, "rev-vdW-DF2": 11.8, "RPBE": 11.0}, "spread_in_decades": 0.4}]}]}, "states": {"about": "All of these are r²SCAN+rVV10's, unless a key names another method. An atom's number is its place in the cell, and a bonded neighbour is any atom within about 1.3 times the sum of the covalent radii, which at a saddle can be a mere contact. Energies count from the surface before the step, with any arriving gas far away. An imaginary wavenumber is from DFT's curvature along a direction that the optimiser's model gave, so its size is a lower limit. Bader's charges are left out where their basins were doubtful, and on a slab with covalent bonds between like atoms, where their signs can mislead. Löwdin's are on another scale, and are too positive by the electrons that their orbitals miss, as their mean shows. Atoms' moments are Hirshfeld's. Where a molecule has no bound empty level, its LUMO is a state of its box. The dipole is the whole cell's, and is positive where its positive end is on top.", "in_order": [{"state": "the surface before the step", "is": "a minimum", "bonded_neighbours_Å": {"Al51": "9 Al at 2.82 to 2.83"}, "loewdin_charges_e": {"Al51": 0.05, "mean of all atoms": 0.05}, "work_function_eV": 4.14, "dipole_e_Å": 0.0}, {"state": "the arriving gas", "is": "a molecule of MoF₆", "lengths_Å": {"Mo65–F67": 1.83}, "bonded_neighbours_Å": {"Mo65": "F70 1.83, F71 1.83, F67 1.83, F69 1.83, F68 1.83, F66 1.83", "F67": "Mo65 1.83"}, "bader_charges_e": {"Mo65": 3.25, "F67": -0.54}, "loewdin_charges_e": {"Mo65": 2.28, "F67": -0.34, "mean of all atoms": 0.03}, "homo_lumo_gap_eV": {"r²SCAN+rVV10": 4.87}}, {"state": "the adsorbed complex", "is": "a minimum off the path, the lowest that was found with the gas whole, which may lie at another site", "energy_eV": -3.64, "lengths_Å": {"Mo65–F67": 1.85, "F68–Al55": 1.79, "F70–Al56": 1.79}, "bonded_neighbours_Å": {"Al55": "F68 1.79, 9 Al at 2.79 to 2.96", "Al56": "F70 1.79, 9 Al at 2.79 to 2.96", "Mo65": "F67 1.85, F69 1.86, F71 1.86, F66 2.09, F70 2.14, F68 2.15", "F67": "Mo65 1.85", "F68": "Al55 1.79, Mo65 2.15", "F70": "Al56 1.79, Mo65 2.14"}, "loewdin_charges_e": {"Al55": 0.37, "Al56": 0.37, "Mo65": 1.87, "F67": -0.41, "F68": -0.5, "F70": -0.5, "mean of all atoms": 0.05}, "moments_muB": {"cell": 1.99, "Al55": 0.0, "Al56": 0.0, "Mo65": 1.62, "F67": 0.06, "F68": 0.03, "F70": 0.03}, "work_function_eV": 5.51, "dipole_e_Å": -0.87, "other_bonds_since_the_reactants": "Al51–F66, Al55–F68 and Al56–F70 formed"}, {"state": "the path's start", "is": "a minimum", "energy_eV": -3.48, "lengths_Å": {"Mo65–F67": 2.19, "F67–Al51": 1.8}, "other_bonds_since_the_reactants": "Al52–Mo65, Al52–F69, Al53–F66, Al56–Mo65 and Al56–F68 formed"}, {"state": "the saddle", "is": "a saddle", "energy_eV": -3.43, "lengths_Å": {"Mo65–F67": 2.44, "F67–Al51": 1.75}, "imaginary_wavenumber_per_cm": 73, "bonded_neighbours_Å": {"Al51": "F67 1.75, Al50 2.81, Al62 2.82, Al55 2.90, Al63 2.90, Al56 2.92, Al52 2.92", "Mo65": "F70 1.88, F71 1.88, F66 2.13, F68 2.15, F69 2.15, F67 2.44", "F67": "Al51 1.75, Mo65 2.44"}, "loewdin_charges_e": {"Al51": 0.49, "Mo65": 1.68, "F67": -0.53, "mean of all atoms": 0.05}, "moments_muB": {"cell": 2.73, "Al51": 0.01, "Mo65": 2.28, "F67": 0.04}, "work_function_eV": 5.6, "dipole_e_Å": -0.92, "other_bonds_since_the_reactants": "Al52–F69, Al53–F66 and Al56–F68 formed"}, {"state": "the path's end", "is": "a minimum", "energy_eV": -3.54, "lengths_Å": {"Mo65–F67": 3.31, "F67–Al51": 1.7}, "bonded_neighbours_Å": {"Al51": "F67 1.70, 9 Al at 2.80 to 3.02", "Mo65": "F71 1.88, F70 1.88, F66 2.07, F69 2.14, F68 2.14", "F67": "Al51 1.70"}, "loewdin_charges_e": {"Al51": 0.49, "Mo65": 1.66, "F67": -0.54, "mean of all atoms": 0.05}, "moments_muB": {"cell": 2.8, "Al51": 0.0, "Mo65": 2.39, "F67": 0.01}, "work_function_eV": 5.47, "dipole_e_Å": -0.85, "other_bonds_since_the_reactants": "Al52–F69, Al53–F66 and Al56–F68 formed"}]}, "structures": {"about": "Positions in Å of the reacting groups and the atoms that hold them, with the vacuum along +z. The slab is periodic in its plane, so two bonded atoms may be printed a cell apart. The minima and saddles are r²SCAN+rVV10's.", "the path's start": "Al51 2.82 1.57 13.44; Al52 1.39 4.06 12.91; Al53 2.82 6.55 13.40; Al56 4.25 4.06 12.91; Mo65 2.82 4.05 15.78; F66 2.82 6.14 15.16; F67 2.82 1.93 15.21; F68 4.64 4.05 14.64; F69 1.00 4.04 14.64; F70 4.18 4.05 17.07; F71 1.46 4.04 17.07", "the saddle": "Al51 2.82 1.57 13.39; Al52 1.36 4.05 12.93; Al53 2.82 6.54 13.29; Al56 4.28 4.05 12.93; Mo65 2.82 4.22 15.97; F66 2.82 6.15 15.07; F67 2.82 1.94 15.10; F68 4.53 4.09 14.68; F69 1.10 4.09 14.68; F70 4.23 4.25 17.21; F71 1.41 4.20 17.21", "the path's end": "Al51 2.82 1.56 13.17; Al52 1.32 4.07 13.03; Al53 2.82 6.57 13.10; Al56 4.32 4.07 13.03; Mo65 2.82 4.75 16.24; F66 2.82 6.34 14.92; F67 2.82 1.74 14.85; F68 4.29 4.16 14.80; F69 1.35 4.15 14.80; F70 4.24 5.00 17.45; F71 1.42 4.88 17.49"}, "notes_on_the_results": {"doubts": ["One of the potential's lowest adsorbed complexes reacted as DFT relaxed it, by this step or another, so there may be a way with no barrier, or a deeper well before the saddle."]}, "run_times": ["search for the step's paths with the learned potential PET-MAD and D3(BJ) (71 atoms): 2,328 s on 16 vCPUs (Intel Xeon).", "first guesses at the step's saddles with the learned potential PET-MAD and D3(BJ) (71 atoms): 295 s on 16 vCPUs (Intel Xeon).", "searches for saddles and their ends with a learned potential, and not DFT, 3 runs (71 atoms): 37 to 210 s each on one shared H100.", "turning groups about their bonds, with no energies: 3 s on 4 vCPUs (Intel Xeon).", "relaxations with a learned potential, and not DFT, 2 runs (71 atoms): 26 to 39 s each on one shared H100.", "checks of the proposed structures with the learned potential PET-MAD and D3(BJ), 2 runs (71 atoms): 19 to 172 s each on 8 vCPUs (AMD EPYC).", "r²SCAN+rVV10 relaxation in our DFT code, with the learned potential PET-MAD choosing the steps, 16 runs (64 to 71 atoms): 89 to 1,583 s each on 16 vCPUs (AMD EPYC, Intel Xeon).", "r²SCAN+rVV10 single point in our DFT code, with a search for lower electronic states, 22 runs (64 to 71 atoms): 168 to 1,106 s each on 16 vCPUs (AMD EPYC, AMD EPYC 9755, Intel Xeon).", "r²SCAN+rVV10 relaxation of a molecule in our DFT code, with the learned potential PET-MAD choosing the steps (7 atoms): 20 s on 8 vCPUs (AMD EPYC).", "r²SCAN+rVV10 single point of a molecule in our DFT code, with a search for lower electronic states (7 atoms): 27 s on 8 vCPUs (AMD EPYC).", "r²SCAN+rVV10 search for saddles and their ends in our DFT code, with the learned potential PET-MAD choosing the steps, 2 runs (71 atoms): 3,707 to 5,615 s each on 16 vCPUs (AMD EPYC).", "search for the lowest product with the learned potential PET-MAD and D3(BJ) (71 atoms): 294 s on 16 vCPUs (Intel Xeon).", "rev-vdW-DF2 single point in our DFT code, with a search for lower electronic states, 2 runs (64 to 71 atoms): 178 to 301 s each on 16 vCPUs (AMD EPYC, Intel Xeon).", "RPBE single point in our DFT code, with a search for lower electronic states, 2 runs (64 to 71 atoms): 60 to 252 s each on 16 vCPUs (AMD EPYC, Intel Xeon).", "rev-vdW-DF2 single point of a molecule in our DFT code, with a search for lower electronic states (7 atoms): 30 s on 8 vCPUs (AMD EPYC).", "RPBE single point of a molecule in our DFT code, with a search for lower electronic states (7 atoms): 18 s on 8 vCPUs (AMD EPYC).", "rev-vdW-DF2 single points on 3 structures in our DFT code, with a search for lower electronic states (71 atoms): 467 s on 16 vCPUs (AMD EPYC).", "RPBE single points on 3 structures in our DFT code, with a search for lower electronic states (71 atoms): 591 s on 16 vCPUs (Intel Xeon).", "r²SCAN+rVV10 force constants by finite differences in our DFT code, 4 runs (64 to 71 atoms): 112 to 4,556 s each on 16 vCPUs (Intel Xeon).", "r²SCAN+rVV10 force constants by finite differences in our DFT code (7 atoms): 226 s on 8 vCPUs (AMD EPYC)."]}